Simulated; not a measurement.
{"formula": "Y3Ga5O12", "space_group": "Ia-3d", "property": "the band gap in LAK, TASK, mTASK or HLE17, semilocal stand-ins for a hybrid", "method": {"name": "a meta-GGA made for gaps, starting from the crystal as relaxed in r²SCAN", "program": "VASP 6.6.1", "settings": {"functional": "TASK"}, "run_in": "TASK", "in_general": "Each meta-GGA is self-consistent on the ground state's structure and magnetic order, without spin–orbit coupling. Against measured gaps, our mean signed errors for s–p semiconductors and for insulators over 4.5 eV were: TASK +0.1 and −0.5 eV, mTASK +0.4 and +0.5, LAK −0.2 and −2.4, HLE17 −0.3 and −1.7, and r²SCAN −0.6 and −2.5. All were low for oxides with empty d shells, and TASK averaged −0.7 in oxides and fluorides. VASP gives the levels, and our own scripts find the band edges. Any check in GPAW calls Libxc through a wrapper of our own for LAK and HLE17, and makes some of its PAW files afresh."}, "structure": {"cell": {"a": 12.282}, "sites": [["Y", "24c", 0.125, 0, 0.25], ["Ga", "16a", 0, 0, 0], ["Ga", "24d", 0.375, 0, 0.25], ["O", "96h", 0.0276, 0.0552, 0.6499]], "relaxed_in": "r²SCAN", "starting_structure": "a measured one from the Crystallography Open Database"}, "values": {"band_gap_in_TASK_in_eV": 5.38, "excess_of_the_least_direct_gap_over_the_band_gap_in_TASK_in_eV": 0}, "notes_on_the_results": {"notes": ["Band gap in TASK, by VASP, on the structure that r²SCAN gave: 5.38 eV, direct, at Γ.", "Band gap in r²SCAN itself, by our DFT code in the ground state: 4.27 eV, direct, at Γ."]}, "run_times": {"this_calculation": ["VASP, TASK ground state and band-edge search (80 atoms, 3×3×3 k-mesh): 46 min on 16 vCPUs (Intel Xeon)."]}}